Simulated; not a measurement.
{"formula": "TiCoNi", "space_group": "P-3m1", "property": "magnetocrystalline anisotropy and orbital moments", "method": {"name": "r²SCAN with spin–orbit coupling, in the projected form, by second variation, summed by tetrahedra", "program": "dft", "known_error": "On 20 ferromagnetic metals in our tests, given their measured structures and orders, it had the measured easy direction for 16 and the anisotropy constant within a factor of two for 10, but another order can reverse its sign. r²SCAN has no unique form for spins that can tilt. On 60 random magnets with small cells, in the DFT code but with smearing, older PAW data and coarser k-meshes, the spin–orbit part in its multicollinear form, which we trust less, differed from the projected form's by a median of 21%, and had the other sign for 6. In the projected form, second variation came within 10% of self-consistent runs for 56 of the 58 of those that had both."}, "notes": ["These values belong to the calculated collinear order, which may well not be the real one, and another order would have others.", "The anisotropy field is 2K/M, the magnetic hardness is √(K/μ₀M²), and the bound on the energy product is for a coercivity as large as that field.", "An element's sites are numbered as they come in the structure.", "The remaining notes are on the crystal's structure and ground state.", "r²SCAN puts the magnetic metals Cr, Fe and Co too low in energy beside many of their compounds, so one that has been made can seem unstable, most of all where that element is among its competing phases.", "r²SCAN can give a metal moments that are too large, or that the real one lacks, and can choose the wrong order."], "values": {"anisotropy_constant_MJ_per_m3": 1.35, "anisotropy_energy_meV_per_magnetic_atom": 0.21, "easy_axis": "c", "direction_is_clear_of_the_k_point_error": true, "anisotropy_field_T": 9.2, "magnetic_hardness_parameter": 3.53, "bound_on_the_energy_product_kJ_per_m3": 27, "spin_magnetisation_T": 0.37, "orbital_moments_μB": {"spins along c": {"Ti": -0.006, "Co": 0.031, "Ni1": 0.033, "Ni2": 0.029}, "spins along a": {"Ti": -0.008, "Co": 0.044, "Ni1": 0.02, "Ni2": 0.031}}}, "structure": {"cell": {"a": 4.127, "c": 4.971}, "sites": [["Ti", "2d", "1/3", "2/3", 0.2065], ["Co", "2d", "1/3", "2/3", 0.7004], ["Ni", "1a", 0, 0, 0], ["Ni", "1b", 0, 0, 0.5]], "relaxed_in": "r²SCAN", "starting_structure": "a calculated one from the Alexandria database"}, "ground_state": {"method": "r²SCAN", "program": "dft", "energy_above_hull_meV_per_atom": 138, "magnetic_order": "ferromagnetic"}, "notes_on_the_results": {"notes": ["Spin–orbit coupling is added to the collinear state by second variation. In r²SCAN the spin moments within atomic spheres are Ti −0.25, Co 1.26, Ni1 0.52, Ni2 0.35 μB. The magnetic atoms are taken to be those of Co and Ni1.", "The easy axis is c. Spins at right angles to it, along a, cost 0.206 meV per magnetic atom more, so K = 1.35 MJ/m³, to within about 0.12 from the k-points and how they are summed.", "In meV per magnetic atom, the energy along a less that along c is made of +0.172 from spin–orbit coupling in second variation with smearing, +0.036 from removing the smearing and −0.001 from the dipolar fields between the atoms (without a sample's shape). Half the change in each element's spin–orbit energy is Ti −0.011, Co −0.057, Ni +0.233. That splits what two elements cause together equally between them, and would add up to the first part if second order were exact.", "Orbital moments are means over a site's atoms, projected on orthogonalised (Löwdin) atomic orbitals, in second variation, and positive where parallel to the atom's spin.", "The dipolar part is summed over the spin density of the run without spin–orbit coupling. It leaves out each atom's field on itself, taking an atom to be all the points that lie nearest to it.", "In its projected form, r²SCAN sees the spin density only along the direction that is being tested, so a tilt of the spins away from that direction has no exchange field.", "The finest k-mesh has 6,561 points. The directions' energies are summed on it by tetrahedra, which have no smearing but converge more slowly with the k-mesh. The density, the spin and orbital moments and the elements' shares have a Gaussian smearing of 0.1 eV. The PAW data and the cutoff, of 561 eV, are the defaults of the DFT code.", "The anisotropy is for 0 K, and includes the dipolar energy. We haven't tested the orbital moments against measurements. The anisotropy belongs to the distorted crystal, and can be quite different in space group P6_3/mmc, with which the relaxation began.", "The remaining notes are on the crystal's structure and ground state.", "The crystal's relaxation began in space group P6_3/mmc with 6 atoms in the primitive cell, and didn't keep that symmetry."]}, "run_times": {"this_property": ["r²SCAN single point (12 atoms, 243 k-points, spin-polarised): 28 s on 4 vCPUs (Intel Xeon).", "NumPy and SciPy, dipolar sum over the spin density: 5 s on 4 vCPUs (Intel Xeon).", "r²SCAN single point with force-theorem magnetic anisotropy, continued from the converged state, 2 runs (12 atoms, 243 k-points, spin-polarised): 5.0 min (1,944-point k-mesh for the non-self-consistent bands) and 13 min (6,561-point k-mesh for the non-self-consistent bands) on 4 vCPUs (Intel Xeon).", "Together these used 75 vCPU-minutes."]}}